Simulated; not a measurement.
{"formula": "InTe", "space_group": "Fm-3m", "property": "relaxed structure and ground state", "method": {"name": "vdW-DF-cx", "program": "VASP 6.6.1", "in_general": "The crystal is relaxed with density functional theory in VASP, a plane-wave PAW code, using vdW-DF-cx, a nonlocal van der Waals functional, with spin. DFT starts from a learned potential's guess (PET-MAD or PET-OMat) where that lies near the starting structure, and from the starting structure too where the guess goes far. A few collinear magnetic orders are tried wherever a moment survives, and the relaxation keeps the starting symmetry unless such an order lowers it. All this is at 0 K, for perfectly ordered crystals, without zero-point energy, spin–orbit coupling or a Hubbard U. VASP gives the energies, forces and stresses, and our own optimiser moves the atoms and the cell, with the stress corrected for the finite cutoff."}, "values": {"volume_Å3_per_atom": 29.56, "density_g_per_cm3": 6.81, "formation_energy_eV_per_atom": -0.29, "band_gap_eV": 0.0, "magnetic_order": "none"}, "structure": {"cell": {"a": 6.184}, "sites": [["In", "4a", 0, 0, 0], ["Te", "4b", 0.5, 0.5, 0.5]], "relaxed_in": "vdW-DF-cx", "starting_structure": "a measured one from the Crystallography Open Database", "before_relaxation": {"space_group": "Fm-3m", "cell": {"a": 6.16}, "sites": [["In", "4a", 0, 0, 0], ["Te", "4b", 0.5, 0.5, 0.5]]}}, "measured": ["Measured at an unlisted temperature: a = 6.160 Å (Science 147, 1569, 1965; COD 1539306). That crystal was made under high pressure. The relaxed volume is 1.2% larger."], "notes_on_the_results": {"notes": ["Relaxed InTe: space group Fm-3m, 2 atoms in the primitive cell, 29.56 Å³ per atom, 6.81 g/cm³", "Neighbours: In has 6 Te at 3.09 Å [InTe₆ octahedron]. Te has 6 In at 3.09 Å.", "Formation energy: −0.290 eV per atom, from tetragonal In (space group I4/mmm) and trigonal Te (space group P3_121).", "Magnetism: no moments survive from a start with parallel spins.", "Band gap (vdW-DF-cx): none, so it is a metal. The density of states at the Fermi level, averaged over about 0.1 eV, is 0.48 per eV per atom."]}, "run_times": {"this_calculation": ["VASP, vdW-DF-cx single point (2 atoms, 4×4×4 k-mesh, spin-polarised, light settings): 16 s on 16 vCPUs (AMD EPYC).", "The learned potential PET-OMat, finite-difference Hessian to precondition DFT's relaxation, 2 runs (2 atoms): 7 to 9 s each on 4 vCPUs (AMD EPYC).", "VASP, vdW-DF-cx relaxation, 2 runs (2 atoms, 3 steps): 34 s (9×9×9 k-mesh) and 68 s (12×12×12 k-mesh) on 16 vCPUs.", "VASP, vdW-DF-cx single point with band energies (2 atoms, 9×9×9 k-mesh, bands at 72 k-points): 22 s on 16 vCPUs (AMD EPYC).", "Together these used 38 vCPU-minutes."]}}